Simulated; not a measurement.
{"material": "amorphous SiO₂/largely crystalline HfO₂ with an oxide layer of 75% Ge and 25% Ti", "family": "dipole layers between amorphous silica and largely crystalline hafnia", "design": {"dopant": "Ge", "codopant": "Ti", "share": 25}, "added_cations_1e14_per_cm2": {"Ge": 5.44, "Ti": 1.81}, "method": "Learned potentials made this structure. NEP89 quenched the two films, and PET-MAD relaxed them, and then, with every mass set to 25 u, melted the middle of the stack at 5000 K, held it at 3200 K for 4.5 ps, cooled it to 1400 K in 9 ps and then to 100 K, and relaxed it. r²SCAN at 500 eV (PAW, Γ point, dipole correction) then relaxed it for up to 12 steps, towards 0.12 eV/Å. Atoms tagged 0 stayed where the potentials put them, and those tagged 2 moved as one body. The undoped stacks' and crystalline oxides' values were calculated beforehand in the DFT code, with the same PAW files. A threshold shift is the vacuum step of a blank, which is the same stack with a layer of HfO₂, less this stack's.", "check_against_measurements": "This method missed its check: for six elements, differences between mean shifts were 0.32 V off, where 0.25 was allowed and predicting no change gives 0.44. That supports a large change's direction, and not its size. The other quantities are unchecked. No measured shift was compared for Ge. Measured with Ti alone, in other stacks: about +0.25 V for 1 nm of its oxide (Maeng et al., Applied Physics Letters 96, 082905, 2010).", "limits": "There is no silicon channel, gate metal or fixed charge, and the layer was put at the interface by hand. The potentials have no explicit long-range electrostatics. PET-MAD's energies favour large dipoles more than r²SCAN's do, so it probably exaggerates differences between layers. The slab's free faces can set its gap. The melt's height is fixed by an assumed volume for each oxide, which the added thickness mostly repeats.", "note": "This is one small glass. Its step scatters from glass to glass by 0.6 to 1.2 V, depending on the layer, so only the mean of many is a prediction. A state's shares are as the DFT code divides it among the atoms, and another division would give other shares.", "zero_of_the_shifts": "The blank only adds HfO₂ to HfO₂, which should shift nothing, yet its vacuum step lies 0.26 ± 0.05 V from that of the stack with no layer, for an unknown cause. So the zero of these shifts is unsure by about that much, and those from the blank were mostly more negative than the measured ones. This layer's mean shift is negative from the blank and positive from the stack with no layer, so the calculation doesn't show which way it moves a threshold.", "threshold_shift_of_all_cells_V": {"mean": -0.03, "standard_error": 0.064, "cells": 124, "mean_from_the_stack_with_no_layer": 0.237}, "r2SCAN": {"vacuum_step_hafnia_less_silica_eV": -1.107, "slab_gap_eV": 2.117, "highest_filled_state_shares": {"Si": 0.0, "O": 0.96, "Hf": 0.04, "Ge": 0.0, "Ti": 0.0}, "lowest_empty_state_shares": {"Si": 0.01, "O": 0.21, "Hf": 0.0, "Ge": 0.03, "Ti": 0.75}, "threshold_shift_V": -1.198, "largest_force_left_eV_per_angstrom": 0.085, "dopants": {"Ge": {"effective_coordination_number": 3.89, "oxygen_bond_angstrom": 1.739, "share_of_its_oxygens_on_Si": 0.41, "share_of_its_oxygens_on_Hf": 0.41}, "Ti": {"effective_coordination_number": 4.38, "oxygen_bond_angstrom": 1.896, "share_of_its_oxygens_on_Si": 0.5, "share_of_its_oxygens_on_Hf": 0.12}}, "Si_O_Si_bridges": 38, "oxygens_on_one_Si": 20, "O_O_bonds": 0}, "structure_from_the_learned_potentials": {"cell_angstrom": [10.5, 10.5, 29.0], "elements": "Si O Si Si Si O O Si O O Si O O O O O Si O Si O O O O Si O Si Si O O O O Si O O O Si Si Si O O O Si Si Si Si O Si O O O O O O Si O O Si O O O O O O O O O Si O O Si O O Hf Hf O O O O Hf O Hf O O O O O O O Hf O O O O Hf Hf O O O Hf Hf O O Hf Hf O O O Hf O O O O O O O Hf Hf O Hf O O O O O O O O Hf O Hf O Hf Hf O O Hf O Hf O Hf O Hf Hf O O Ge O Ge O O Ge Ge Ge O Ge O O Ti O O O O O O Ti O O O", "tags": "000101000001100001110101011000110100001110110110101011000011010011101011212221211122111211212222122122212211221122212211112211121211211221221111111111111111111111111111", "positions_angstrom": [[4.517, 4.554, 6.14], [3.075, 4.313, 6.833], [4.161, 9.939, 6.157], [6.519, 9.732, 13.614], [8.043, 7.101, 6.222], [4.406, 0.882, 10.144], [4.951, 3.144, 5.483], [3.866, 0.668, 8.638], [1.1, 3.578, 8.5], [8.564, 9.489, 8.588], [5.426, 1.963, 6.5], [8.483, 8.419, 10.902], [0.997, 4.082, 11.999], [9.339, 2.092, 8.228], [1.422, 2.11, 6.392], [8.844, 5.83, 5.626], [1.598, 0.598, 6.973], [5.235, 9.349, 12.672], [3.718, 9.686, 13.224], [5.283, 4.867, 11.777], [9.036, 8.365, 6.284], [4.278, 3.548, 9.884], [6.899, 2.22, 7.066], [0.394, 6.712, 13.894], [2.257, 0.732, 8.451], [4.475, 5.066, 10.434], [9.122, 9.704, 10.16], [7.51, 6.721, 7.72], [4.508, 1.939, 7.854], [8.569, 0.456, 6.331], [7.286, 6.523, 12.169], [5.411, 4.806, 17.01], [5.689, 4.797, 7.246], [9.644, 7.088, 12.971], [2.621, 10.382, 5.937], [6.006, 6.187, 8.019], [9.541, 4.578, 6.341], [8.461, 1.982, 6.846], [2.982, 5.574, 10.86], [5.408, 6.018, 9.51], [0.206, 9.727, 10.667], [9.264, 9.726, 7.121], [4.992, 2.321, 10.666], [8.329, 7.711, 12.336], [1.624, 3.633, 6.947], [2.57, 9.776, 12.076], [1.028, 10.338, 11.966], [5.227, 0.574, 5.685], [6.604, 2.472, 10.526], [0.638, 4.596, 6.082], [1.596, 6.607, 12.799], [5.017, 7.252, 7.298], [7.822, 8.841, 13.392], [2.169, 5.203, 12.226], [9.304, 4.631, 7.975], [4.519, 5.859, 5.148], [5.155, 7.275, 5.671], [0.322, 10.137, 7.166], [0.33, 5.354, 14.749], [3.127, 4.548, 13.372], [6.736, 7.377, 5.288], [9.424, 2.294, 12.891], [4.384, 8.617, 5.25], [4.37, 9.854, 7.796], [7.461, 3.737, 13.008], [9.45, 3.396, 10.377], [0.555, 2.663, 12.669], [8.979, 3.137, 5.825], [4.604, 2.413, 12.242], [10.008, 3.449, 8.86], [0.487, 7.808, 15.14], [1.173, 2.602, 14.168], [3.641, 2.948, 22.331], [1.75, 7.141, 19.602], [8.884, 1.537, 21.846], [3.643, 1.576, 23.806], [1.893, 4.066, 22.029], [1.944, 9.845, 16.291], [0.142, 2.951, 22.327], [4.574, 8.957, 17.693], [5.381, 1.991, 19.308], [0.321, 1.3, 16.34], [5.389, 1.537, 21.845], [3.638, 6.835, 23.776], [2.065, 9.483, 19.086], [10.5, 8.082, 20.06], [10.2, 0.412, 19.538], [1.896, 9.322, 22.017], [4.996, 5.064, 20.169], [7.865, 0.51, 18.754], [7.141, 4.396, 23.85], [3.146, 5.506, 19.75], [3.638, 4.393, 23.852], [0.144, 8.206, 22.298], [5.389, 5.544, 23.415], [8.89, 4.063, 22.035], [9.167, 3.404, 15.495], [3.647, 9.632, 23.836], [8.894, 0.281, 23.423], [0.124, 9.84, 15.402], [5.389, 4.064, 22.039], [0.143, 4.396, 23.844], [7.144, 8.202, 22.302], [1.86, 3.729, 19.373], [0.14, 6.836, 23.769], [5.387, 6.791, 21.823], [3.833, 3.133, 20.23], [6.15, 7.679, 18.538], [5.398, 9.32, 22.02], [1.893, 6.795, 21.819], [3.403, 8.569, 14.317], [1.187, 3.957, 16.863], [7.138, 1.578, 23.807], [0.145, 9.633, 23.836], [0.143, 1.577, 23.796], [8.967, 9.234, 19.149], [3.645, 8.203, 22.299], [7.138, 6.836, 23.778], [3.214, 8.242, 16.231], [3.86, 7.96, 20.077], [5.716, 1.319, 17.48], [6.52, 5.97, 19.395], [8.885, 6.792, 21.82], [7.148, 9.633, 23.841], [5.117, 6.408, 17.187], [5.202, 3.96, 18.39], [5.53, 5.89, 14.251], [1.893, 5.544, 23.408], [4.522, 0.324, 19.849], [7.138, 2.95, 22.332], [7.257, 8.474, 20.067], [7.07, 0.108, 16.78], [8.891, 5.544, 23.41], [4.333, 4.155, 15.97], [7.027, 2.782, 20.205], [5.396, 0.282, 23.424], [1.897, 1.539, 21.844], [8.909, 2.036, 19.698], [8.893, 9.321, 22.018], [1.896, 0.282, 23.421], [0.88, 5.49, 18.816], [1.088, 0.41, 18.085], [0.8, 5.966, 16.685], [9.316, 5.936, 17.025], [8.563, 0.639, 10.708], [5.234, 1.662, 13.646], [2.804, 6.332, 15.56], [3.773, 9.487, 19.211], [2.143, 2.003, 18.44], [6.913, 4.588, 16.444], [8.541, 4.413, 16.948], [0.445, 2.917, 15.7], [6.481, 5.2, 12.928], [0.177, 3.043, 20.205], [3.919, 5.29, 14.708], [1.123, 1.461, 11.753], [1.923, 7.431, 17.59], [8.249, 2.321, 11.244], [8.857, 3.223, 18.132], [6.816, 0.826, 13.103], [7.492, 8.712, 17.518], [9.974, 9.502, 17.334], [6.128, 9.792, 15.173], [6.205, 2.416, 14.898], [7.992, 2.288, 14.368], [3.902, 0.621, 14.049], [0.317, 10.077, 13.417], [8.438, 0.77, 15.362]]}, "structure_after_r2SCAN": {"cell_angstrom": [10.5, 10.5, 29.0], "elements": "Si O Si Si Si O O Si O O Si O O O O O Si O Si O O O O Si O Si Si O O O O Si O O O Si Si Si O O O Si Si Si Si O Si O O O O O O Si O O Si O O O O O O O O O Si O O Si O O Hf Hf O O O O Hf O Hf O O O O O O O Hf O O O O Hf Hf O O O Hf Hf O O Hf Hf O O O Hf O O O O O O O Hf Hf O Hf O O O O O O O O Hf O Hf O Hf Hf O O Hf O Hf O Hf O Hf Hf O O Ge O Ge O O Ge Ge Ge O Ge O O Ti O O O O O O Ti O O O", "tags": "000101000001100001110101011000110100001110110110101011000011010011101011212221211122111211212222122122212211221122212211112211121211211221221111111111111111111111111111", "positions_angstrom": [[4.517, 4.554, 6.14], [3.075, 4.313, 6.833], [4.161, 9.939, 6.157], [6.447, 9.605, 13.639], [8.043, 7.101, 6.222], [4.426, 0.874, 10.134], [4.951, 3.144, 5.483], [3.866, 0.668, 8.638], [1.1, 3.578, 8.5], [8.564, 9.489, 8.588], [5.426, 1.963, 6.5], [8.404, 8.446, 10.927], [1.016, 4.013, 12.01], [9.339, 2.092, 8.228], [1.422, 2.11, 6.392], [8.844, 5.83, 5.626], [1.598, 0.598, 6.973], [5.178, 9.216, 12.681], [3.674, 9.629, 13.2], [5.283, 4.911, 11.755], [9.036, 8.365, 6.284], [4.31, 3.542, 9.855], [6.899, 2.22, 7.066], [0.451, 6.689, 13.867], [2.257, 0.732, 8.451], [4.473, 5.056, 10.411], [9.086, 9.707, 10.175], [7.51, 6.721, 7.72], [4.508, 1.939, 7.854], [8.569, 0.456, 6.331], [7.499, 6.341, 12.137], [5.464, 4.789, 17.025], [5.689, 4.797, 7.246], [9.763, 7.225, 12.94], [2.621, 10.382, 5.937], [6.006, 6.187, 8.019], [9.541, 4.578, 6.341], [8.461, 1.982, 6.846], [2.972, 5.512, 10.844], [5.396, 6.029, 9.501], [0.166, 9.669, 10.686], [9.264, 9.726, 7.121], [5.037, 2.315, 10.621], [8.359, 7.67, 12.335], [1.624, 3.633, 6.947], [2.54, 9.711, 12.039], [1.001, 10.279, 11.973], [5.227, 0.574, 5.685], [6.639, 2.474, 10.437], [0.638, 4.596, 6.082], [1.657, 6.54, 12.79], [5.017, 7.252, 7.298], [7.726, 8.677, 13.435], [2.197, 5.124, 12.226], [9.304, 4.631, 7.975], [4.519, 5.859, 5.148], [5.155, 7.275, 5.671], [0.322, 10.137, 7.166], [0.319, 5.326, 14.699], [3.169, 4.462, 13.361], [6.736, 7.377, 5.288], [9.437, 2.242, 12.909], [4.384, 8.617, 5.25], [4.37, 9.854, 7.796], [7.469, 3.61, 12.879], [9.466, 3.417, 10.383], [0.562, 2.592, 12.667], [8.979, 3.137, 5.825], [4.685, 2.414, 12.199], [10.008, 3.449, 8.86], [0.609, 7.728, 15.156], [1.205, 2.514, 14.151], [3.714, 2.904, 22.343], [1.836, 7.085, 19.593], [8.957, 1.493, 21.858], [3.716, 1.532, 23.818], [1.967, 4.022, 22.041], [2.047, 9.783, 16.372], [0.215, 2.907, 22.339], [4.665, 8.992, 17.668], [5.47, 1.938, 19.296], [0.358, 1.222, 16.341], [5.462, 1.493, 21.857], [3.712, 6.791, 23.789], [2.118, 9.43, 19.108], [10.577, 8.026, 20.047], [10.238, 0.367, 19.511], [1.969, 9.278, 22.029], [5.095, 4.986, 20.189], [7.86, 0.463, 18.787], [7.214, 4.352, 23.862], [3.25, 5.482, 19.844], [3.711, 4.349, 23.864], [0.217, 8.162, 22.31], [5.462, 5.5, 23.427], [8.963, 4.019, 22.047], [9.189, 3.343, 15.479], [3.72, 9.588, 23.848], [8.967, 0.237, 23.435], [0.274, 9.731, 15.45], [5.462, 4.02, 22.052], [0.216, 4.352, 23.856], [7.217, 8.158, 22.314], [1.946, 3.68, 19.496], [0.214, 6.792, 23.781], [5.46, 6.747, 21.835], [3.921, 3.075, 20.246], [6.155, 7.654, 18.649], [5.472, 9.276, 22.032], [1.966, 6.751, 21.831], [3.314, 8.566, 14.327], [1.25, 3.905, 16.752], [7.212, 1.534, 23.819], [0.218, 9.589, 23.848], [0.216, 1.533, 23.809], [9.025, 9.174, 19.145], [3.718, 8.159, 22.311], [7.212, 6.792, 23.79], [3.344, 8.16, 16.238], [4.022, 7.945, 20.023], [5.715, 1.28, 17.465], [6.59, 5.918, 19.383], [8.958, 6.748, 21.832], [7.221, 9.588, 23.853], [5.146, 6.394, 17.206], [5.254, 3.919, 18.391], [5.631, 5.778, 14.222], [1.966, 5.5, 23.42], [4.554, 0.308, 19.863], [7.212, 2.905, 22.345], [7.327, 8.43, 20.112], [7.022, -0.001, 16.817], [8.964, 5.499, 23.422], [4.41, 4.113, 15.978], [7.09, 2.778, 20.213], [5.469, 0.237, 23.436], [1.97, 1.495, 21.856], [8.954, 1.994, 19.707], [8.967, 9.277, 22.03], [1.97, 0.238, 23.434], [1.021, 5.409, 18.807], [1.162, 0.387, 18.105], [0.902, 5.896, 16.636], [9.433, 5.857, 17.043], [8.57, 0.65, 10.727], [5.249, 1.603, 13.594], [2.904, 6.268, 15.508], [3.828, 9.48, 19.177], [2.172, 1.998, 18.478], [6.975, 4.569, 16.474], [8.607, 4.364, 16.958], [0.466, 2.83, 15.672], [6.543, 5.108, 12.863], [0.22, 3.003, 20.229], [4.004, 5.199, 14.675], [1.11, 1.398, 11.732], [2.048, 7.354, 17.577], [8.253, 2.357, 11.244], [8.931, 3.142, 18.109], [6.771, 0.679, 13.119], [7.51, 8.633, 17.58], [10.018, 9.423, 17.324], [6.069, 9.664, 15.206], [6.205, 2.428, 14.809], [8.006, 2.223, 14.39], [3.89, 0.591, 13.966], [0.334, 10.038, 13.448], [8.34, 0.758, 15.433]]}, "run_times": ["melt and quench of 2 cells with the learned potential PET-MAD, 64 runs (168 atoms): 2,478 to 6,967 s each on 4 vCPUs (AMD EPYC, Intel Xeon).", "r²SCAN relaxation, 127 runs (168 atoms): 91 to 1,007 s each on 16 vCPUs (AMD EPYC, Intel Xeon).", "HSE06 single point, 4 runs (168 atoms): 656 to 1,028 s each on 16 vCPUs (AMD EPYC, Intel Xeon)."]}